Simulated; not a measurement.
{"formula": "Rb3(B12H12)Br", "space_group": "R-3m", "property": "band gap under pressure", "method": {"name": "r²SCAN, from cells of slightly less and more volume with the shape and atoms relaxed, at 0 K", "program": "dft", "known_error": "In our tests of r²SCAN on nine mostly stiff crystals without moments, the gap's dE/d ln V was on average 1.0 eV from the measured one and its dE/dP 7 meV per GPa, though a soft crystal's error per GPa can be many times that."}, "notes": ["The remaining notes are on the crystal's structure and ground state.", "The gap in r²SCAN is typically 20 to 30% too narrow, by our tests."], "values": {"gap_slope_with_pressure_meV_per_GPa": 136, "gap_slope_with_log_volume_eV": -2.3, "least_direct_gap_slope_with_log_volume_eV": -2.62, "hydrostatic_bulk_modulus_GPa": 16.8}, "structure": {"cell": {"a": 10.175, "c": 11.386}, "sites": [["Rb", "9d", 0.5, 0, 0.5], ["B", "18h", 0.058, 0.942, 0.3822], ["B", "18h", 0.0941, 0.9059, 0.528], ["H", "18h", 0.0991, 0.9009, 0.2988], ["H", "18h", 0.1608, 0.8392, 0.5493], ["Br", "3a", 0, 0, 0]], "relaxed_in": "r²SCAN", "starting_structure": "a calculated one from the Materials Project"}, "ground_state": {"method": "r²SCAN", "program": "dft", "energy_above_hull_meV_per_atom": 0, "band_gap_eV": 5.44, "magnetic_order": "none"}, "notes_on_the_results": {"notes": ["With 2% less and more volume (steps of 0.02 in ln V), and the shape and atoms relaxed, the pressure changes by +0.36 and −0.31 GPa, which is a bulk modulus of 16.8 GPa. Each 1% of volume changes a by 0.31% and c by 0.38%.", "The r²SCAN gap changes by +45 meV when squeezed and by −46 meV when stretched, so dE/d ln V is −2.30 eV and dE/dP is 136.4 meV per GPa.", "The least direct gap changes by +52 meV when squeezed and by −53 meV when stretched, so its dE/d ln V is −2.62 eV and its dE/dP is 155.6 meV per GPa."]}, "run_times": {"this_property": ["r²SCAN relaxation in a fixed cell, 5 runs (28 atoms, 128 k-points): from 7 s (1 step) to 14 s (5 steps) on 16 vCPUs (AMD EPYC), summing to 53 s.", "r²SCAN single point with band energies, 3 runs (28 atoms, 32 k-points, bands at 24 k-points): 5 to 6 s each on 16 vCPUs (AMD EPYC), summing to 17 s.", "Together these used 19 vCPU-minutes."]}}